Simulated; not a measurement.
{"series": "Sb adatoms on faces of Pd", "what_changes": "the face", "about": "These values are gathered from the members' own records, and the series may have further members that aren't given here. A pair of members is compared in the methods that have both. The methods disagree on it if two put it in opposite orders, each by more than any stated margin, and it's otherwise too close to tell if one is within that margin. Signs are counted likewise. A percentage is null where the mean size is within the margin. Agreement between methods doesn't show that they're right.", "quantities": [{"quantity": "barrier for hopping, in the easiest direction, in eV", "methods_and_checks": ["Plane-wave PAW in the DFT code. Sites and paths were searched on a learned potential that was corrected to each member's first method, and were converged in every semilocal one, while any hybrid's values are single points. A barrier for hopping is the highest saddle on the lowest route that was found from the adatom's lowest site to a copy of it, less that site's energy. On flat faces, mostly of metals, r²SCAN+rVV10's barriers have a median error of 26% against 87 measurements, which misses our mark of 20%."], "members": [{"member": "Pd(100)", "note": "Its own record lists a doubt.", "PBEsol": 1.237, "r²SCAN+rVV10": 1.229, "RPBE": 1.119}, {"member": "Pd(111)", "note": "Its own record lists a doubt.", "PBEsol": 0.14, "r²SCAN+rVV10": 0.138, "RPBE": 0.12}], "agreement": {"margin": 0.02, "all methods": {"on_each_member's_sign": {"agree": 2, "disagree": 0}, "on_each_pair's_order": {"agree": 1, "disagree": 0}}, "r²SCAN+rVV10 against PBEsol": {"on_each_member's_sign": {"agree": 2, "disagree": 0}, "on_each_pair's_order": {"agree": 1, "disagree": 0}, "mean_difference": -0.005, "mean_absolute_difference_as_percent_of_the_mean_size": 0.7, "mean_absolute_difference_in_changes_between_members_as_percent_of_their_mean_size": 0.5}, "RPBE against PBEsol": {"on_each_member's_sign": {"agree": 2, "disagree": 0}, "on_each_pair's_order": {"agree": 1, "disagree": 0}, "mean_difference": -0.069, "mean_absolute_difference_as_percent_of_the_mean_size": 10.0, "mean_absolute_difference_in_changes_between_members_as_percent_of_their_mean_size": 8.9}}}, {"quantity": "adsorption energy, in eV", "methods_and_checks": ["Plane-wave PAW in the DFT code. Sites and paths were searched on a learned potential that was corrected to each member's first method, and were converged in every semilocal one, while any hybrid's values are single points. An adsorption energy is from the clean slab and the free atom, and is negative where the atom binds. Against 26 measured adsorption energies of metal atoms, nearly all on metals, r²SCAN+rVV10's median error is 26% (0.53 eV; always guessing the measured median gives 15%), and it binds too strongly in 21. That misses our mark of 10%."], "members": [{"member": "Pd(100)", "note": "Its own record lists a doubt.", "PBEsol": -5.701, "r²SCAN+rVV10": -5.334, "RPBE": -4.488}, {"member": "Pd(111)", "note": "Its own record lists a doubt.", "PBEsol": -5.043, "r²SCAN+rVV10": -4.687, "RPBE": -3.922}], "agreement": {"margin": 0.02, "all methods": {"on_each_member's_sign": {"agree": 2, "disagree": 0}, "on_each_pair's_order": {"agree": 1, "disagree": 0}}, "r²SCAN+rVV10 against PBEsol": {"on_each_member's_sign": {"agree": 2, "disagree": 0}, "on_each_pair's_order": {"agree": 1, "disagree": 0}, "mean_difference": 0.361, "mean_absolute_difference_as_percent_of_the_mean_size": 6.7, "mean_absolute_difference_in_changes_between_members_as_percent_of_their_mean_size": 1.7}, "RPBE against PBEsol": {"on_each_member's_sign": {"agree": 2, "disagree": 0}, "on_each_pair's_order": {"agree": 1, "disagree": 0}, "mean_difference": 1.17, "mean_absolute_difference_as_percent_of_the_mean_size": 21.7, "mean_absolute_difference_in_changes_between_members_as_percent_of_their_mean_size": 14.0}}}]}